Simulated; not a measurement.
{"formula": "Ca2ZnSb2", "space_group": "Cmc2_1", "property": "large polarons", "method": {"name": "r²SCAN+rVV10, by Fröhlich's model and Feynman's solution of it, from the band masses, the Born charges and the vibrations at Γ, with the response to a field in r²SCAN", "program": "dft", "known_error": "In our tests on six simple semiconductors and halides, the electrons' coupling lay within 20% of the value that follows from measurements in five (listed by Devreese, arXiv:cond-mat/0004497) and was half of it in CuCl (whose measured phonon we took from memory), and holes, edges of d or f bands and compounds of Pb, Bi or Po weren't tested."}, "notes": ["Spin–orbit coupling is left out. Where an edge is made of the levels of Sb, other than s levels, it can change that carrier's mass severalfold, and the other values change with the mass.", "Masses are in electron masses, at the polar phonons' energy from each band edge, and α is the Fröhlich coupling. The model leaves out short-range forces, which can trap a carrier whatever its α.", "Here k is in the reciprocal vectors of the cell that is given.", "The remaining notes are on the crystal's structure and ground state.", "With spin–orbit coupling a gap in r²SCAN+rVV10 is usually too narrow, so it needn't be nearer the real one than the gap without."], "caution": "Some of these results are doubtful; see the notes after them.", "values": {"electron_frohlich_coupling": 0.56, "electron_polaron_binding_meV": 13, "electron_polaron_mass_m_e": 0.33, "hole_frohlich_coupling": 0.539, "hole_polaron_binding_meV": 13, "hole_polaron_mass_m_e": 0.35, "mean_longitudinal_polar_phonon_meV": 23}, "structure": {"cell": {"a": 4.513, "b": 16.926, "c": 7.263}, "sites": [["Ca", "4a", 0, 0.02, 0], ["Ca", "4a", 0, 0.2028, 0.3053], ["Zn", "4a", 0, 0.4088, 0.159], ["Sb", "4a", 0, 0.1689, 0.7519], ["Sb", "4a", 0, 0.4319, 0.7804]], "relaxed_in": "r²SCAN+rVV10", "starting_structure": "a calculated one from the Open Quantum Materials Database"}, "ground_state": {"method": "r²SCAN+rVV10", "program": "dft", "energy_above_hull_meV_per_atom": 0, "magnetic_order": "none"}, "notes_on_the_results": {"notes": ["ε∞ is 11.09 and ε₀ is 18.5, and 1/ε∞ − 1/ε₀, as a mean over directions, is 0.0358. The longitudinal polar modes that screen most lie between 11 and 28 meV.", "Electrons, at the zone-boundary point k = (0, 1, 0): the conductivity mass is 0.29, and α uses ⟨√m⟩² = 0.37. Summed over the polar modes, α is 0.56, and with a mean phonon of 22 meV the length √(ħ/2mω) is 21.3 Å. The polaron is bound by 12.6 meV, and its mass is 0.33. With the band's anisotropy, the coupling is taken to add to the polaron's mass as α = 0.71 would in a round band. By direction and band, the masses run from about 0.12 to 0.93 or more, so one mass stands for them only roughly.", "Holes, at a point near k = (0, 0.11, 0): the conductivity mass is 0.31, and α uses ⟨√m⟩² = 0.40. Summed over the polar modes, α is 0.54, and with a mean phonon of 23 meV the length √(ħ/2mω) is 20.0 Å. The polaron is bound by 12.7 meV, and its mass is 0.35. With the band's anisotropy, the coupling is taken to add to the polaron's mass as α = 0.74 would in a round band. By direction and band, the masses run from about 0.15 to 0.98 or more, so one mass stands for them only roughly.", "With so narrow a calculated gap, ε∞ and a light band's mass can be far off, and the polarons' values with them.", "The remaining notes are on the crystal's structure and ground state.", "In r²SCAN+rVV10, a gap as narrow as this crystal's is often half the real one, or less."]}, "run_times": {"this_property": ["r²SCAN+rVV10 finite-difference Γ-point phonons with their ground state (10 atoms, 160 k-points): 86 s on 16 vCPUs (AMD EPYC).", "r²SCAN DFPT permittivity and Born charges with their ground state (10 atoms, 160 k-points, 630-point k-mesh for the density and further k-points of its own for the field's response): 2.9 min on 16 vCPUs (AMD EPYC).", "r²SCAN+rVV10 single point with band energies, 2 runs (10 atoms, 120 k-points): 13 s (bands at 56 k-points) and 18 s (bands at 99 k-points) on 16 vCPUs (AMD EPYC).", "r²SCAN+rVV10 single point with band energies (10 atoms, 120 k-points, bands at 1 k-point): 17 s on 4 vCPUs (AMD EPYC).", "Together these used 78 vCPU-minutes."]}}